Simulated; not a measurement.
{"material": "amorphous SiO₂/largely crystalline HfO₂ with an oxide layer of 50% Ca and 50% Y", "family": "dipole layers between amorphous silica and largely crystalline hafnia", "design": {"dopant": "Ca", "codopant": "Y", "share": 50}, "added_cations_1e14_per_cm2": {"Ca": 3.63, "Y": 3.63}, "method": "Learned potentials made this structure. NEP89 quenched the two films, and PET-MAD relaxed them, and then, with every mass set to 25 u, melted the middle of the stack at 5000 K, held it at 3200 K for 4.5 ps, cooled it to 1400 K in 9 ps and then to 100 K, and relaxed it. r²SCAN at 500 eV (PAW, Γ point, dipole correction) then relaxed it for up to 12 steps, towards 0.12 eV/Å. Atoms tagged 0 stayed where the potentials put them, and those tagged 2 moved as one body. The undoped stacks' and crystalline oxides' values were calculated beforehand in the DFT code, with the same PAW files. A threshold shift is the vacuum step of a blank, which is the same stack with a layer of HfO₂, less this stack's.", "check_against_measurements": "This method missed its check: for six elements, differences between mean shifts were 0.32 V off, where 0.25 was allowed and predicting no change gives 0.44. That supports a large change's direction, and not its size. The other quantities are unchecked. No measured shift was compared for Ca. Measured with Y alone, in other stacks: −0.14 V for 0.1 nm of its oxide, and −0.22 V for 0.7 nm (Zheng et al., IEEE Transactions on Electron Devices, 2022).", "limits": "There is no silicon channel, gate metal or fixed charge, and the layer was put at the interface by hand. The potentials have no explicit long-range electrostatics. PET-MAD's energies favour large dipoles more than r²SCAN's do, so it probably exaggerates differences between layers. The slab's free faces can set its gap. The melt's height is fixed by an assumed volume for each oxide, which the added thickness mostly repeats.", "note": "This is one small glass. Its step scatters from glass to glass by 0.6 to 1.2 V, depending on the layer, so only the mean of many is a prediction. A state's shares are as the DFT code divides it among the atoms, and another division would give other shares.", "zero_of_the_shifts": "The blank only adds HfO₂ to HfO₂, which should shift nothing, yet its vacuum step lies 0.26 ± 0.05 V from that of the stack with no layer, for an unknown cause. So the zero of these shifts is unsure by about that much, and those from the blank were mostly more negative than the measured ones.", "threshold_shift_of_all_cells_V": {"mean": -0.735, "standard_error": 0.08, "cells": 128, "mean_from_the_stack_with_no_layer": -0.47}, "r2SCAN": {"vacuum_step_hafnia_less_silica_eV": -1.076, "slab_gap_eV": 3.875, "highest_filled_state_shares": {"O": 0.94, "Si": 0.0, "Hf": 0.02, "Y": 0.03, "Ca": 0.01}, "lowest_empty_state_shares": {"O": 0.39, "Si": 0.0, "Hf": 0.61, "Y": 0.0, "Ca": 0.0}, "threshold_shift_V": 0.06, "largest_force_left_eV_per_angstrom": 0.107, "dopants": {"Ca": {"effective_coordination_number": 5.07, "oxygen_bond_angstrom": 2.362, "share_of_its_oxygens_on_Si": 0.67, "share_of_its_oxygens_on_Hf": 0.29}, "Y": {"effective_coordination_number": 5.11, "oxygen_bond_angstrom": 2.271, "share_of_its_oxygens_on_Si": 0.38, "share_of_its_oxygens_on_Hf": 0.56}}, "Si_O_Si_bridges": 44, "oxygens_on_one_Si": 9, "O_O_bonds": 0}, "structure_from_the_learned_potentials": {"cell_angstrom": [10.5, 10.5, 29.0], "elements": "O Si O O O Si Si Si Si O O Si O O O O Si O O O O O O Si O Si O O O O O Si O O O O Si O O Si O O Si O Si Si O O O Si Si Si Si O Si Si O Si O O O Si Si O O O O O O O O O O Hf O O O Hf Hf Hf O O O Hf O O O O Hf Hf Hf Hf O Hf Hf O O O O O Hf Hf O O O Hf Hf Hf O O O O O O O Hf O O O O O O O Hf O O Hf Hf Hf O O Hf O O O O Hf O O O O O O Hf O O O Y Ca Y O O Ca O Y O O Ca Ca O Y O", "tags": "100111011111110000011000110101110111101010111000010100011101000001110001222211122121211111112122112221212221222211121112211212122111221122112212111111111111111111", "positions_angstrom": [[4.901, 9.813, 12.033], [4.524, 10.298, 5.918], [1.972, 4.996, 6.464], [3.614, 0.201, 9.961], [1.836, 5.578, 10.819], [4.348, 0.704, 11.358], [3.104, 3.962, 7.035], [0.497, 5.96, 11.671], [5.643, 8.647, 11.185], [1.072, 8.771, 10.162], [7.699, 6.553, 14.38], [0.811, 9.736, 11.478], [3.178, 1.471, 12.262], [7.466, 3.138, 10.702], [4.598, 0.019, 7.556], [3.506, 0.895, 5.255], [0.924, 6.164, 6.93], [7.426, 4.479, 6.312], [9.435, 8.549, 8.628], [0.517, 6.678, 13.098], [7.286, 8.752, 11.356], [1.912, 10.171, 6.86], [0.801, 6.593, 8.499], [9.848, 1.529, 6.263], [1.528, 9.477, 12.839], [7.378, 7.79, 15.371], [3.828, 8.836, 5.694], [7.645, 0.72, 12.239], [4.62, 3.964, 6.367], [9.977, 4.673, 11.867], [4.291, 4.786, 10.896], [0.087, 7.713, 9.432], [3.237, 8.404, 8.213], [5.559, 1.715, 11.143], [6.22, 4.99, 12.797], [10.17, 3.977, 14.516], [1.765, 1.974, 11.548], [7.57, 10.186, 7.512], [8.639, 7.742, 16.408], [2.565, 8.672, 6.738], [9.676, 9.484, 11.891], [9.697, 3.078, 6.669], [6.933, 2.251, 12.051], [5.237, 7.179, 11.687], [5.557, 5.578, 11.5], [2.15, 1.126, 6.138], [9.974, 0.565, 7.576], [9.91, 5.659, 6.546], [6.497, 2.114, 6.899], [2.901, 4.523, 10.113], [7.138, 0.727, 6.328], [8.278, 10.077, 11.328], [8.919, 4.444, 7.017], [8.658, 4.427, 8.636], [4.135, 9.626, 8.841], [7.314, 4.292, 9.587], [5.35, 8.857, 9.606], [9.941, 3.491, 12.992], [6.092, 4.233, 8.514], [0.968, 0.752, 10.868], [2.488, 2.455, 7.034], [8.942, 10.105, 8.394], [6.124, 3.7, 6.97], [1.508, 7.546, 6.256], [8.492, 1.073, 5.483], [6.87, 5.649, 10.422], [8.562, 0.172, 9.855], [9.974, 6.831, 10.669], [3.309, 4.565, 8.5], [6.03, 0.002, 5.382], [0.724, 1.404, 5.406], [2.223, 3.076, 10.445], [3.72, 2.706, 21.927], [5.47, 3.823, 22.208], [0.224, 5.233, 21.726], [5.464, 5.194, 23.677], [5.489, 4.138, 15.948], [7.382, 0.123, 19.636], [7.345, 5.313, 19.614], [7.223, 1.24, 23.318], [7.221, 10.483, 21.736], [8.985, 9.268, 20.053], [1.969, 10.444, 23.69], [2.067, 2.684, 18.182], [7.218, 7.957, 21.919], [5.481, 9.597, 19.972], [1.9, 1.277, 19.688], [1.962, 9.277, 20.06], [1.901, 7.91, 18.159], [3.578, 0.075, 19.596], [0.256, 5.349, 19.498], [8.907, 2.728, 18.294], [3.709, 5.234, 21.726], [5.561, 2.846, 17.607], [8.974, 3.822, 22.211], [8.967, 5.197, 23.678], [0.198, 1.467, 17.836], [4.319, 6.769, 18.424], [8.976, 10.444, 23.688], [5.471, 10.445, 23.691], [5.468, 9.075, 22.218], [3.645, 5.262, 19.6], [3.718, 10.482, 21.734], [6.92, 1.807, 18.708], [0.223, 2.707, 21.929], [3.714, 6.485, 23.312], [1.971, 3.824, 22.215], [0.246, 0.126, 19.503], [0.222, 10.484, 21.73], [0.217, 7.958, 21.922], [5.474, 2.387, 23.738], [1.963, 7.637, 23.741], [9.078, 6.479, 19.821], [8.504, 2.374, 16.32], [4.072, 1.773, 18.613], [3.722, 1.238, 23.318], [0.247, 9.193, 18.06], [9.084, 1.278, 19.769], [5.479, 4.377, 20.036], [1.973, 2.387, 23.745], [5.469, 7.634, 23.74], [1.995, 6.523, 19.652], [5.539, 1.569, 16.123], [7.216, 6.487, 23.307], [6.943, 7.11, 18.817], [7.213, 5.233, 21.722], [5.561, 8.375, 18.068], [8.969, 9.075, 22.214], [0.223, 1.236, 23.318], [0.162, 6.7, 17.946], [0.249, 3.934, 18.011], [9.006, 7.938, 18.361], [7.225, 2.708, 21.924], [8.964, 7.637, 23.739], [7.314, 9.521, 17.979], [2.005, 3.994, 20.024], [1.967, 9.075, 22.215], [3.716, 7.958, 21.928], [9.663, 0.425, 14.71], [3.594, 4.213, 17.86], [1.967, 5.195, 23.688], [8.972, 2.388, 23.745], [8.986, 3.995, 20.049], [0.217, 6.489, 23.312], [6.148, 2.344, 13.536], [7.357, 4.202, 17.969], [7.379, 9.199, 14.594], [4.131, 2.841, 14.715], [7.392, 4.282, 14.72], [4.197, 5.892, 16.207], [3.104, 4.75, 14.741], [5.9, 7.598, 16.18], [1.109, 5.67, 15.117], [2.318, 2.298, 16.208], [0.136, 1.983, 15.641], [8.446, 2.891, 12.996], [2.352, 7.152, 16.391], [10.324, 8.939, 14.186], [8.121, 6.578, 12.232], [3.649, 9.308, 18.026], [7.464, 0.848, 14.876], [0.779, 2.561, 12.708]]}, "structure_after_r2SCAN": {"cell_angstrom": [10.5, 10.5, 29.0], "elements": "O Si O O O Si Si Si Si O O Si O O O O Si O O O O O O Si O Si O O O O O Si O O O O Si O O Si O O Si O Si Si O O O Si Si Si Si O Si Si O Si O O O Si Si O O O O O O O O O O Hf O O O Hf Hf Hf O O O Hf O O O O Hf Hf Hf Hf O Hf Hf O O O O O Hf Hf O O O Hf Hf Hf O O O O O O O Hf O O O O O O O Hf O O Hf Hf Hf O O Hf O O O O Hf O O O O O O Hf O O O Y Ca Y O O Ca O Y O O Ca Ca O Y O", "tags": "100111011111110000011000110101110111101010111000010100011101000001110001222211122121211111112122112221212221222211121112211212122111221122112212111111111111111111", "positions_angstrom": [[5.024, 9.792, 12.006], [4.524, 10.298, 5.918], [1.972, 4.996, 6.464], [3.656, 0.197, 9.967], [2.021, 5.669, 10.764], [4.479, 0.672, 11.319], [3.104, 3.962, 7.035], [0.705, 6.004, 11.656], [5.734, 8.638, 11.121], [1.157, 8.87, 9.979], [8.148, 6.404, 14.2], [0.951, 9.774, 11.342], [3.354, 1.485, 12.22], [7.552, 3.136, 10.65], [4.598, 0.019, 7.556], [3.506, 0.895, 5.255], [0.924, 6.164, 6.93], [7.426, 4.479, 6.312], [9.435, 8.549, 8.628], [0.78, 6.658, 13.094], [7.385, 8.725, 11.228], [1.912, 10.171, 6.86], [0.801, 6.593, 8.499], [9.848, 1.529, 6.263], [1.781, 9.457, 12.618], [7.879, 7.767, 15.003], [3.828, 8.836, 5.694], [7.815, 0.679, 12.203], [4.62, 3.964, 6.367], [10.222, 4.681, 11.744], [4.421, 4.749, 10.875], [0.142, 7.758, 9.401], [3.237, 8.404, 8.213], [5.726, 1.62, 11.04], [6.246, 5.079, 12.876], [10.405, 4.035, 14.39], [1.937, 1.976, 11.516], [7.57, 10.186, 7.512], [9.204, 7.845, 15.964], [2.565, 8.672, 6.738], [9.843, 9.459, 11.78], [9.697, 3.078, 6.669], [7.098, 2.186, 11.938], [5.291, 7.191, 11.644], [5.627, 5.59, 11.532], [2.15, 1.126, 6.138], [9.974, 0.565, 7.576], [9.91, 5.659, 6.546], [6.497, 2.114, 6.899], [3.014, 4.547, 10.11], [7.138, 0.727, 6.328], [8.412, 10.018, 11.295], [8.919, 4.444, 7.017], [8.658, 4.427, 8.636], [4.135, 9.626, 8.841], [7.325, 4.294, 9.568], [5.381, 8.855, 9.558], [10.168, 3.526, 12.882], [6.092, 4.233, 8.514], [1.076, 0.818, 10.812], [2.488, 2.455, 7.034], [8.942, 10.105, 8.394], [6.124, 3.7, 6.97], [1.508, 7.546, 6.256], [8.492, 1.073, 5.483], [6.928, 5.633, 10.434], [8.613, 0.196, 9.844], [10.151, 6.911, 10.708], [3.309, 4.565, 8.5], [6.03, 0.002, 5.382], [0.724, 1.404, 5.406], [2.338, 3.113, 10.449], [4.283, 2.74, 21.47], [6.033, 3.856, 21.751], [0.786, 5.266, 21.269], [6.026, 5.227, 23.22], [5.875, 4.197, 15.706], [7.916, 0.172, 19.192], [7.902, 5.374, 19.153], [7.786, 1.273, 22.861], [7.784, 10.517, 21.279], [9.523, 9.302, 19.592], [2.532, 10.477, 23.233], [2.562, 2.712, 17.798], [7.78, 7.99, 21.462], [6.03, 9.624, 19.53], [2.424, 1.296, 19.288], [2.518, 9.306, 19.613], [2.47, 7.978, 17.736], [4.118, 0.122, 19.167], [0.805, 5.385, 19.049], [9.44, 2.751, 17.911], [4.271, 5.267, 21.27], [6.056, 2.937, 17.333], [9.536, 3.855, 21.754], [9.53, 5.23, 23.221], [0.702, 1.517, 17.466], [4.839, 6.824, 17.968], [9.538, 10.478, 23.231], [6.033, 10.478, 23.234], [6.03, 9.108, 21.761], [4.17, 5.313, 19.134], [4.28, 10.516, 21.277], [7.458, 1.922, 18.416], [0.785, 2.74, 21.472], [4.276, 6.518, 22.855], [2.534, 3.858, 21.758], [0.778, 0.155, 19.076], [0.785, 10.518, 21.273], [0.779, 7.992, 21.465], [6.037, 2.42, 23.28], [2.526, 7.67, 23.284], [9.641, 6.529, 19.371], [8.961, 2.31, 16.006], [4.577, 1.865, 18.292], [4.284, 1.271, 22.861], [0.8, 9.232, 17.614], [9.623, 1.303, 19.376], [6.03, 4.41, 19.522], [2.536, 2.42, 23.288], [6.031, 7.668, 23.283], [2.522, 6.563, 19.202], [6.053, 1.6, 15.928], [7.778, 6.521, 22.85], [7.506, 7.171, 18.364], [7.776, 5.266, 21.265], [6.087, 8.428, 17.654], [9.531, 9.108, 21.757], [0.785, 1.269, 22.861], [0.705, 6.724, 17.462], [0.797, 3.997, 17.532], [9.568, 7.983, 17.925], [7.787, 2.741, 21.467], [9.526, 7.67, 23.282], [7.826, 9.621, 17.496], [2.521, 4.038, 19.604], [2.529, 9.108, 21.758], [4.279, 7.991, 21.471], [10.053, 0.354, 14.504], [4.001, 4.266, 17.447], [2.53, 5.228, 23.231], [9.534, 2.421, 23.288], [9.543, 4.052, 19.605], [0.779, 6.522, 22.854], [6.391, 2.354, 13.396], [7.955, 4.292, 17.496], [7.899, 9.083, 14.083], [4.484, 2.887, 14.503], [7.838, 4.217, 14.671], [4.659, 6.006, 15.645], [3.397, 4.758, 14.48], [6.407, 7.689, 15.782], [1.385, 5.642, 15.159], [2.786, 2.215, 15.86], [0.599, 1.945, 15.258], [8.716, 2.85, 12.851], [2.864, 7.26, 15.962], [10.687, 8.834, 14.09], [8.262, 6.619, 12.08], [4.194, 9.38, 17.583], [7.886, 0.77, 14.678], [1.004, 2.555, 12.717]]}, "run_times": ["melt and quench of 2 cells with the learned potential PET-MAD, 64 runs (162 atoms): 2,284 to 5,014 s each on 4 vCPUs (AMD EPYC, Intel Xeon).", "r²SCAN relaxation, 128 runs (162 atoms): 101 to 951 s each on 16 vCPUs (AMD EPYC, Intel Xeon).", "HSE06 single point, 4 runs (162 atoms): 421 to 576 s each on 16 vCPUs (AMD EPYC)."]}